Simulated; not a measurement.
{"formula": "LaAg2Au4", "space_group": "I4/mmm", "property": "relaxed structure and formation energy", "method": {"name": "r²SCAN", "program": "dft", "known_error": "On alloys and other crystals with few anions or none in our tests, it missed measured formation enthalpies by 0.05 eV per atom and volumes by 1.5% on average. Its competing phases and elements may have used any of our builds. Put on one zero, their energies agreed within 0.13 meV per atom in nine of ten, but about one magnetic run in fifty ended in another state."}, "notes": ["A learned potential took the relaxation's first steps, and DFT finished it. No distortion of lower symmetry was looked for, except any that an order of spins or orbitals brings, so the crystal may be unstable against one.", "The values with spin–orbit coupling rest on a further run, with no atom moved. All the others leave it out.", "The hull is built from a list of measured and predicted phases of these elements, in the same method. Most of those were relaxed by a learned potential and then loosely by DFT, which in a few left the potential's cell as it was.", "In our tests the cohesive energies of 22 transition metals missed by 0.4 eV per atom on average, and a compound carries its elements' errors in proportion.", "The states at the Fermi level are averaged over about 0.1 eV.", "The formation energy is relative to double hcp La, fcc Ag and fcc Au.", "Our list of phases has no other structure of this formula, so none was compared."], "values": {"formation_energy_eV_per_atom": -0.473, "energy_above_hull_meV_per_atom": 12, "cohesive_energy_eV_per_atom": 3.81, "band_gap_eV": 0.0, "states_at_fermi_level_per_eV_per_atom": 0.51, "unenhanced_sommerfeld_coefficient_mJ_per_K2_per_mol_of_atoms": 1.2, "density_g_per_cm3": 13.41, "volume_Å3_per_atom": 20.21, "magnetic_order": "none", "formation_energy_with_spin_orbit_eV_per_atom": -0.473, "band_gap_with_spin_orbit_eV": 0.0, "states_at_fermi_level_with_spin_orbit_per_eV_per_atom": 0.52, "dimensions_of_bonding": 3, "is_polar": false, "nearest_neighbours_Å": {"Ag–Ag": 2.7, "Au–Au": 2.83, "La–Au": 3.11}, "neighbours": {"La": "12 Au (4 at 3.11 and 8 at 3.36 Å)", "Ag": "2 Ag at 2.70 Å and 8 Au at 2.95 Å", "Au": "4 Au (2 at 2.83 and 2 at 2.92 Å), 4 Ag at 2.95 Å and 3 La (1 at 3.11 and 2 at 3.36 Å)"}, "shortest_distances_of_other_pairs_Å": {"La–Ag": 3.86}, "lowest_mixture_of_other_formulas": [{"formula": "La14Au51", "space_group": "P-6", "share_of_atoms": 0.663, "formation_energy_eV_per_atom": -0.712, "structure_is_from": "the Materials Project"}, {"formula": "Ag8Au", "space_group": "I4/mmm", "share_of_atoms": 0.239, "formation_energy_eV_per_atom": -0.03, "structure_is_from": "Alexandria"}, {"formula": "Ag3Au", "space_group": "Pm-3m", "share_of_atoms": 0.098, "formation_energy_eV_per_atom": -0.059, "structure_is_from": "the Materials Project"}], "energy_above_that_mixture_meV_per_atom": 12}, "structure": {"cell": {"a": 7.234, "c": 5.406}, "sites": [["La", "2a", 0, 0, 0], ["Ag", "4d", 0, 0.5, 0.25], ["Au", "8h", 0.3045, 0.3045, 0]], "relaxed_in": "r²SCAN", "before_relaxation": {"source": "a calculated one from the Alexandria database", "space_group": "I4/mmm", "cell": {"a": 7.298, "c": 5.449}, "sites": [["La", "2a", 0, 0, 0], ["Ag", "4d", 0, 0.5, 0.25], ["Au", "8h", 0.3046, 0.3046, 0]]}}, "notes_on_the_results": {"notes": ["The relaxed crystal is itself among the listed phases, one from Alexandria.", "No lower state came from starting with parallel or opposed spins."]}, "run_times": {"relaxation_and_ground_state": ["The learned potential PET-MAD, first guess at the structure, which DFT may not use (7 atoms): 11 s on 4 vCPUs (AMD EPYC).", "r²SCAN single point, 7 runs: from 10 s (7 atoms, 96 k-points, spin-polarised) to 30 s (14 atoms, 128 k-points, spin-polarised, light settings) on 4 vCPUs (AMD EPYC), summing to 1.9 min.", "r²SCAN single point, 2 runs (14 atoms, 128 k-points, spin-polarised, light settings): 11 to 13 s each on 16 vCPUs (AMD EPYC).", "r²SCAN relaxation (7 atoms, 256 k-points, 4 steps): 18 s on 4 vCPUs (AMD EPYC).", "r²SCAN single point with band energies (7 atoms, 320 k-points, bands at 150 k-points): 20 s on 4 vCPUs (AMD EPYC).", "r²SCAN single point with density of states (7 atoms, 6×6×6 k-mesh, 12×12×12 k-mesh for the density of states): 27 s on 4 vCPUs (AMD EPYC).", "r²SCAN+SOC single point with density of states (7 atoms, 6×6×6 k-mesh, 12×12×12 k-mesh for the density of states): 19 s on 16 vCPUs (AMD EPYC).", "Together these used 24 vCPU-minutes."]}}